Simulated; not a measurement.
{"formula": "Ba2InBi2", "space_group": "P4/mbm", "property": "electric field gradients and quadrupole couplings", "method": {"name": "r²SCAN+rVV10", "program": "dft", "known_error": "In our tests on 74 crystals, 83 quadrupole couplings of various elements lay typically 10% from the measured ones, and within 25% four times in five, though small ones can be far off."}, "notes": ["The gradients are for atoms at rest. Vzz is the tensor's principal value of largest size. A coupling is the size of eQVzz/h, for the isotope's tabulated quadrupole moment Q (Stone, IAEA, INDC(NDS)-0833, 2021, and for Bi arXiv:2503.19488). The gradients are calculated with harder PAW data than usual, which can change the gradients at elements other than Bi by about a tenth.", "Spin–orbit coupling is left out, which can move the gradients at and beside In and Bi. In our tests it moved some heavy elements' by next to nothing, and Bi's in Bi₂Se₃ by over half."], "caution": "Some of these results are doubtful; see the notes after them.", "values": {"sites": {"Ba": {"Vzz_1e21_V_per_m2": 3.87, "asymmetry": 0.0, "isotope": "137Ba", "quadrupole_coupling_size_MHz": 22.1, "highest_NQR_line_MHz": 11.0}, "In": {"Vzz_1e21_V_per_m2": -9.96, "asymmetry": 0.0, "isotope": "115In", "quadrupole_coupling_size_MHz": 186, "highest_NQR_line_MHz": 31.0}, "Bi": {"Vzz_1e21_V_per_m2": 73.7, "asymmetry": 0.95, "Vzz_axis": "at right angles to c (towards a neighbouring Bi)", "isotope": "209Bi", "quadrupole_coupling_size_MHz": 752, "highest_NQR_line_MHz": 116}}}, "structure": {"cell": {"a": 8.699, "c": 5.052}, "sites": [["Ba", "4g", 0.1769, 0.6769, 0], ["In", "2b", 0, 0, 0.5], ["Bi", "4h", 0.3766, 0.8766, 0.5]], "relaxed_in": "r²SCAN+rVV10", "starting_structure": "a calculated one from the Alexandria database"}, "ground_state": {"method": "r²SCAN+rVV10", "program": "dft", "energy_above_hull_meV_per_atom": 95, "magnetic_order": "none"}, "notes_on_the_results": {"notes": ["By Löwdin's projections, Bi's p orbital along the axis of Vzz holds 0.94 electrons, and the two across it 1.28 each on average. These counts move charge from anions to cations, so they compare only between sites with like neighbours, and to about 0.03 electron. In our tests such counts followed large changes of a gradient, but not always those of about 10%.", "At Ba and In, a coarser mesh of k-points may change the gradient by up to a quarter, or by 0.04 × 10²¹ V/m² where it is small.", "Where the asymmetry is near 1, Vzz's sign and axis say little.", "The remaining notes are on the crystal's structure and ground state.", "Another structure of this formula, one from Alexandria in space group Cmc2_1, lies 25 meV per atom below the crystal."]}, "run_times": {"this_property": ["r²SCAN+rVV10 single point with electric field gradients, 2 runs (10 atoms, 800 eV cutoff): 69 s (504 k-points) and 72 s (1,024 k-points) on 16 vCPUs (Intel Xeon).", "r²SCAN+rVV10 single point (10 atoms, 250 k-points): 49 s on 4 vCPUs (Intel Xeon).", "Together these used 41 vCPU-minutes."]}}